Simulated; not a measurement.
{"formula": "La2Pt8Si", "space_group": "Amm2", "property": "relaxed structure and formation energy", "method": {"name": "r²SCAN", "program": "our DFT code", "known_error": "On alloys and other crystals with few anions or none in our tests, it missed measured formation enthalpies by 0.05 eV per atom and volumes by 1.5% on average. Its competing phases and elements may have used any of our builds. Put on one zero, their energies agreed within 0.13 meV per atom in nine of ten, but about one magnetic run in fifty ended in another state."}, "notes": ["A learned potential took the relaxation's first steps, and DFT finished it. No distortion of lower symmetry was looked for, except any that an order of spins or orbitals brings, so the crystal may be unstable against one.", "The values with spin–orbit coupling rest on a further run, with no atom moved. All the others leave it out. In our tests on six compounds, our DFT code and VASP differed by 0.01 eV per atom on average in the coupling's effect on the formation energy.", "The hull is built from a list of measured and predicted phases of these elements, in the same method. Most of those were relaxed by a learned potential and then loosely by DFT, which in a few left the potential's cell as it was.", "In our tests the cohesive energies of 22 transition metals missed by 0.4 eV per atom on average, and a compound carries its elements' errors in proportion.", "The states at the Fermi level are averaged over about 0.1 eV.", "A label such as Pt1 counts that element's sites, in the structure's order.", "The formation energy is relative to double hcp La, fcc Pt and diamond Si.", "Our list of phases has no other structure of this formula, so none was compared."], "values": {"formation_energy_eV_per_atom": -1.033, "energy_above_hull_meV_per_atom": 0, "cohesive_energy_eV_per_atom": 6.3, "band_gap_eV": 0.0, "states_at_fermi_level_per_eV_per_atom": 0.43, "unenhanced_sommerfeld_coefficient_mJ_per_K2_per_mol_of_atoms": 1.0, "density_g_per_cm3": 15.02, "volume_Å3_per_atom": 18.76, "magnetic_order": "none", "formation_energy_with_spin_orbit_eV_per_atom": -0.997, "band_gap_with_spin_orbit_eV": 0.0, "states_at_fermi_level_with_spin_orbit_per_eV_per_atom": 0.45, "dimensions_of_bonding": 3, "is_polar": true, "nearest_neighbours_Å": {"Pt–Si": 2.27, "Pt–Pt": 2.67, "La–Pt": 3.04}, "neighbours": {"La": "15 Pt at 3.04 to 3.52 Å and 2 Si at 3.40 Å", "Pt1": "2 Si at 2.45 Å (122° apart), 6 Pt at 2.91 Å and 4 La (2 at 3.46 and 2 at 3.52 Å)", "Pt2": "1 Si at 2.27 Å, 4 Pt (2 at 2.77 and 2 at 2.91 Å) and 4 La at 3.16 Å", "Pt3": "8 Pt (2 at 2.67, 4 at 2.68 and 2 at 3.23 Å) and 3 La (1 at 3.04, 1 at 3.06 and 1 at 3.12 Å)", "Pt4": "1 Si at 2.32 Å, 7 Pt at 2.67 to 2.91 Å and 4 La (2 at 3.46 and 2 at 3.48 Å)", "Pt5": "8 Pt at 2.68 to 2.83 Å and 4 La (2 at 3.37 and 2 at 3.40 Å) [icosahedron]", "Si": "5 Pt (1 at 2.27, 2 at 2.32 and 2 at 2.45 Å) and 4 La at 3.40 Å [1 more Pt at 3.17 Å]"}, "lowest_mixture_of_other_formulas": [{"formula": "LaPt5", "space_group": "P6/mmm", "share_of_atoms": 0.545, "formation_energy_eV_per_atom": -0.83, "structure_is_from": "the Materials Project"}, {"formula": "LaPt3Si", "space_group": "P4mm", "share_of_atoms": 0.455, "formation_energy_eV_per_atom": -1.175, "structure_is_from": "the Materials Project"}], "energy_above_that_mixture_meV_per_atom": -46}, "structure": {"cell": {"a": 4.275, "b": 17.73, "c": 5.445}, "sites": [["La", "4d", 0, 0.1234, 0], ["Pt", "2a", 0, 0, 0.4925], ["Pt", "2b", 0.5, 0, 0.8557], ["Pt", "4d", 0, 0.2009, 0.5022], ["Pt", "4e", 0.5, 0.111, 0.4981], ["Pt", "4e", 0.5, 0.2504, 0.2541], ["Si", "2b", 0.5, 0, 0.2728]], "relaxed_in": "r²SCAN", "before_relaxation": {"source": "a calculated one, made by putting other elements into a structure from the Materials Project or the Crystallography Open Database and relaxing it with the learned potential PET-OMat", "space_group": "Amm2", "cell": {"a": 4.29, "b": 17.828, "c": 5.482}, "sites": [["La", "4d", 0, 0.1233, 0], ["Pt", "2a", 0, 0, 0.4972], ["Pt", "2b", 0.5, 0, 0.8581], ["Pt", "4d", 0, 0.2006, 0.5027], ["Pt", "4e", 0.5, 0.1107, 0.5014], ["Pt", "4e", 0.5, 0.2498, 0.2529], ["Si", "2b", 0.5, 0, 0.2744]]}}, "notes_on_the_results": {"notes": ["The relaxed crystal is itself among the listed phases, one from OQMD.", "No lower state came from starting with parallel spins."]}, "run_times": {"relaxation_and_ground_state": ["The learned potential PET-MAD, first guess at the structure, which DFT may not use (11 atoms): 10 s on 4 vCPUs (Intel Xeon).", "Our DFT code, r²SCAN single point, 5 runs (11 atoms): from 25 s (48 k-points, spin-polarised) to 46 s (432 k-points) on 4 vCPUs (AMD EPYC), summing to 2.8 min.", "Our DFT code, r²SCAN relaxation (11 atoms, 224 k-points, 6 steps): 19 s on 16 vCPUs (AMD EPYC).", "Our DFT code, r²SCAN single point with band energies (11 atoms, 240 k-points, bands at 182 k-points): 21 s on 16 vCPUs (AMD EPYC).", "Our DFT code, r²SCAN single point with density of states (11 atoms, 96 k-points, 768-point k-mesh for the density of states): 16 s on 16 vCPUs (AMD EPYC).", "Our DFT code, r²SCAN+SOC single point with density of states (11 atoms, 96 k-points, 768-point k-mesh for the density of states): 37 s on 16 vCPUs (AMD EPYC).", "Together these used 36 vCPU-minutes."]}}